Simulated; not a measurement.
{"series": "A molecule breaks one of a surface atom's bonds (the etchant: HF; the surface: β-Si₃N₄(0001) with 6.0 Cl and 6.0 NH per nm²; the site: 1; the bond: to *N (a back bond); the atom's end groups: Cl; the atom's bonds to the solid: 3)", "what_changes": "the proton's relay", "about": "These values are gathered from the members' own records, and the series may have further members that aren't given here. A pair of members is compared in the methods that have both. The methods disagree on it if two put it in opposite orders, each by more than any stated margin, and it's otherwise too close to tell if one is within that margin. Signs are counted likewise. A percentage is null where the mean size is within the margin. Agreement between methods doesn't show that they're right.", "quantities": [{"quantity": "the barrier from the lowest earlier minimum on the surface to the saddle, in eV"}, {"quantity": "the largest rise on the whole way from the reactants to the products, any desorption included, in eV"}, {"quantity": "the saddle's energy from the gas, in eV"}, {"quantity": "the adsorption energy, in eV", "methods_and_checks": ["Plane-wave PAW DFT on slabs in VASP 6.6.1, with no zero-point terms. A learned potential proposed the structures, r²SCAN+rVV10 converged them, and any other method is a single point on those. Where 17 saddles from the same search were set against experiments, mostly for small molecules on silicon and metals, r²SCAN+rVV10's energy from the gas was off by 0.38 eV on average (70% of their mean size), and too low in 16. Against seven measured activation energies of eliminations from silanes, halodisilanes and germanes in the gas, r²SCAN+rVV10 with zero-point terms was off by 0.18 eV on average (8%), and missed our mark on the changes between like reactions (0.28 eV off, or about 100% of their mean size). On those molecules ωB97M-V (7%) and CCSD(T) (5%) met our marks. The highest step of one atom's removal didn't predict the measured activation energies of eight whole etches of Si and SiO₂, and missed our mark. Three of those, all by halogens or their atoms, had a stage for which no path to a stable product was found, and the other five were off by 0.8 eV on average (about 80%). These checks, and any counts of repeated searches, are from calculations in our DFT code, another code. The quickest 26 of 28 steps that were searched afresh in both codes had the same sort of outcome, though in one a search found only a part of the path. Their r²SCAN+rVV10 barriers and other energies differed by a mean 0.018 eV (under 2%), and by at most 0.05 eV but for two reaction energies (0.13 and 0.28 eV), whose searches probably found different products. The other 2 weren't compared. RPBE has no dispersion term, so can put a state that dispersion binds, as it does a large adsorbed molecule, far too high. The methods' agreement is therefore also counted without it. A value “on a cluster” is a hybrid's on the slab, corrected to the named method on a cluster that is cut from it, and so isn't independent of that hybrid's."], "members": [{"member": "HF", "note": "Its own record lists a doubt. Its path starts with one bond already parted, for which no saddle was located.", "r²SCAN+rVV10": -0.61, "CCSD(T) on a cluster": -0.47, "HSE06-D3(BJ)": -0.51, "rev-vdW-DF2": -0.52, "RPBE": -0.14, "ωB97M-V on a cluster": -0.51}, {"member": "H₂O", "note": "Its own record lists a doubt.", "r²SCAN+rVV10": -0.75, "CCSD(T) on a cluster": -0.59, "HSE06-D3(BJ)": -0.67, "rev-vdW-DF2": -0.66, "RPBE": -0.25, "ωB97M-V on a cluster": -0.64}, {"member": "NH₃", "note": "Its own record lists a doubt.", "r²SCAN+rVV10": -1.05, "CCSD(T) on a cluster": -0.71, "HSE06-D3(BJ)": -0.87, "rev-vdW-DF2": -0.93, "RPBE": -0.19, "ωB97M-V on a cluster": -0.77}, {"member": "none", "note": "Its own record lists a doubt.", "r²SCAN+rVV10": -0.18, "CCSD(T) on a cluster": -0.14, "HSE06-D3(BJ)": -0.16, "rev-vdW-DF2": -0.16, "RPBE": -0.02, "ωB97M-V on a cluster": -0.15}], "agreement": {"margin": 0.03, "all methods but CCSD(T) on a cluster and RPBE and ωB97M-V on a cluster": {"on_each_member's_sign": {"agree": 4, "disagree": 0}, "on_each_pair's_order": {"agree": 6, "disagree": 0}}, "all methods": {"on_each_member's_sign": {"agree": 3, "disagree": 0, "too_close_to_tell": 1}, "on_each_pair's_order": {"agree": 5, "disagree": 1}}, "HSE06-D3(BJ) against r²SCAN+rVV10": {"on_each_member's_sign": {"agree": 4, "disagree": 0}, "on_each_pair's_order": {"agree": 6, "disagree": 0}, "mean_difference": 0.095, "mean_absolute_difference_as_percent_of_the_mean_size": 14.7, "mean_absolute_difference_in_changes_between_members_as_percent_of_their_mean_size": 18.2}, "rev-vdW-DF2 against r²SCAN+rVV10": {"on_each_member's_sign": {"agree": 4, "disagree": 0}, "on_each_pair's_order": {"agree": 6, "disagree": 0}, "mean_difference": 0.08, "mean_absolute_difference_as_percent_of_the_mean_size": 12.4, "mean_absolute_difference_in_changes_between_members_as_percent_of_their_mean_size": 10.9}, "CCSD(T) on a cluster against r²SCAN+rVV10": {"on_each_member's_sign": {"agree": 4, "disagree": 0}, "on_each_pair's_order": {"agree": 6, "disagree": 0}, "mean_difference": 0.17, "mean_absolute_difference_as_percent_of_the_mean_size": 26.3, "mean_absolute_difference_in_changes_between_members_as_percent_of_their_mean_size": 33.5}, "RPBE against r²SCAN+rVV10": {"on_each_member's_sign": {"agree": 3, "disagree": 0, "too_close_to_tell": 1}, "on_each_pair's_order": {"agree": 5, "disagree": 1}, "mean_difference": 0.497, "mean_absolute_difference_as_percent_of_the_mean_size": 76.8, "mean_absolute_difference_in_changes_between_members_as_percent_of_their_mean_size": 77.5}, "ωB97M-V on a cluster against r²SCAN+rVV10": {"on_each_member's_sign": {"agree": 4, "disagree": 0}, "on_each_pair's_order": {"agree": 6, "disagree": 0}, "mean_difference": 0.13, "mean_absolute_difference_as_percent_of_the_mean_size": 20.1, "mean_absolute_difference_in_changes_between_members_as_percent_of_their_mean_size": 27.6}}}, {"quantity": "the reaction energy, in eV", "methods_and_checks": ["Plane-wave PAW DFT on slabs in VASP 6.6.1, with no zero-point terms. A learned potential proposed the structures, r²SCAN+rVV10 converged them, and any other method is a single point on those. Where 17 saddles from the same search were set against experiments, mostly for small molecules on silicon and metals, r²SCAN+rVV10's energy from the gas was off by 0.38 eV on average (70% of their mean size), and too low in 16. Against seven measured activation energies of eliminations from silanes, halodisilanes and germanes in the gas, r²SCAN+rVV10 with zero-point terms was off by 0.18 eV on average (8%), and missed our mark on the changes between like reactions (0.28 eV off, or about 100% of their mean size). On those molecules ωB97M-V (7%) and CCSD(T) (5%) met our marks. The highest step of one atom's removal didn't predict the measured activation energies of eight whole etches of Si and SiO₂, and missed our mark. Three of those, all by halogens or their atoms, had a stage for which no path to a stable product was found, and the other five were off by 0.8 eV on average (about 80%). These checks, and any counts of repeated searches, are from calculations in our DFT code, another code. The quickest 26 of 28 steps that were searched afresh in both codes had the same sort of outcome, though in one a search found only a part of the path. Their r²SCAN+rVV10 barriers and other energies differed by a mean 0.018 eV (under 2%), and by at most 0.05 eV but for two reaction energies (0.13 and 0.28 eV), whose searches probably found different products. The other 2 weren't compared. RPBE has no dispersion term, so can put a state that dispersion binds, as it does a large adsorbed molecule, far too high. The methods' agreement is therefore also counted without it. A value “on a cluster” is a hybrid's on the slab, corrected to the named method on a cluster that is cut from it, and so isn't independent of that hybrid's. A relay comes back unchanged, so it can't change this energy. Any differences here only show which forms of the surface and the product each case's search found."], "members": [{"member": "HF", "note": "Its own record lists a doubt. It's to the lowest product found. The path's own is +0.23 eV in r²SCAN+rVV10.", "r²SCAN+rVV10": -0.1, "HSE06-D3(BJ)": 0.14, "rev-vdW-DF2": 0.03, "RPBE": 0.28}, {"member": "H₂O", "note": "Its own record lists a doubt. It's to the lowest product found. The path's own is -0.00 eV in r²SCAN+rVV10.", "r²SCAN+rVV10": -0.1, "HSE06-D3(BJ)": 0.14, "rev-vdW-DF2": 0.03, "RPBE": 0.28}, {"member": "NH₃", "note": "Its own record lists a doubt. It's to the lowest product found. The path's own is +0.23 eV in r²SCAN+rVV10.", "r²SCAN+rVV10": -0.1, "HSE06-D3(BJ)": 0.14, "rev-vdW-DF2": 0.03, "RPBE": 0.28}, {"member": "none", "note": "Its own record lists a doubt. It's to the lowest product found. The path's own is -0.00 eV in r²SCAN+rVV10.", "r²SCAN+rVV10": -0.1, "HSE06-D3(BJ)": 0.14, "rev-vdW-DF2": 0.03, "RPBE": 0.28}], "agreement": {"margin": 0.03, "all methods but RPBE": {"on_each_member's_sign": {"agree": 0, "disagree": 4}, "on_each_pair's_order": {"agree": 0, "disagree": 0, "too_close_to_tell": 6}}, "all methods": {"on_each_member's_sign": {"agree": 0, "disagree": 4}, "on_each_pair's_order": {"agree": 0, "disagree": 0, "too_close_to_tell": 6}}, "HSE06-D3(BJ) against r²SCAN+rVV10": {"on_each_member's_sign": {"agree": 0, "disagree": 4}, "on_each_pair's_order": {"agree": 0, "disagree": 0, "too_close_to_tell": 6}, "mean_difference": 0.24, "mean_absolute_difference_as_percent_of_the_mean_size": 240.0, "mean_absolute_difference_in_changes_between_members_as_percent_of_their_mean_size": null}, "rev-vdW-DF2 against r²SCAN+rVV10": {"on_each_member's_sign": {"agree": 0, "disagree": 0, "too_close_to_tell": 4}, "on_each_pair's_order": {"agree": 0, "disagree": 0, "too_close_to_tell": 6}, "mean_difference": 0.13, "mean_absolute_difference_as_percent_of_the_mean_size": 130.0, "mean_absolute_difference_in_changes_between_members_as_percent_of_their_mean_size": null}, "RPBE against r²SCAN+rVV10": {"on_each_member's_sign": {"agree": 0, "disagree": 4}, "on_each_pair's_order": {"agree": 0, "disagree": 0, "too_close_to_tell": 6}, "mean_difference": 0.38, "mean_absolute_difference_as_percent_of_the_mean_size": 380.0, "mean_absolute_difference_in_changes_between_members_as_percent_of_their_mean_size": null}}}]}